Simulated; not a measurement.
{"formula": "ScCo6Zn6", "space_group": "Immm", "property": "magnetic moments under pressure", "method": {"name": "r²SCAN, from cells of slightly less and more volume with the shape and atoms relaxed, at 0 K", "program": "dft", "known_error": "In our tests of r²SCAN on three strongly magnetic metals, the net moment's fall with pressure was within 12% of the measured one in two of them, but three times too small in YFe₂, and in 29 crystals whose d ln m/d ln V was 1 or more, another meta-GGA found no magnetic order in half, and typically differed by a factor of two in the rest."}, "notes": ["The remaining notes are on the crystal's structure and ground state.", "r²SCAN puts the magnetic metals Cr, Fe and Co too low in energy beside many of their compounds, so one that has been made can seem unstable, most of all where that element is among its competing phases.", "r²SCAN can give a metal moments that are too large, or that the real one lacks, and can choose the wrong order."], "structure": {"cell": {"a": 4.832, "b": 8.382, "c": 8.443}, "sites": [["Sc", "2a", 0, 0, 0], ["Co", "4j", 0.5, 0, 0.237], ["Co", "8k", 0.25, 0.25, 0.25], ["Zn", "4g", 0, 0.3462, 0], ["Zn", "4h", 0, 0.3076, 0.5], ["Zn", "4i", 0, 0, 0.3313]], "relaxed_in": "r²SCAN", "starting_structure": "a calculated one from the Alexandria database"}, "values": {"log_moment_slope_with_log_volume": 0.65, "hydrostatic_bulk_modulus_GPa": 133}, "ground_state": {"method": "r²SCAN", "program": "dft", "energy_above_hull_meV_per_atom": 5, "magnetic_order": "ferromagnetic"}, "notes_on_the_results": {"notes": ["With 2% less and more volume (steps of 0.02 in ln V), and the shape and atoms relaxed, in the same magnetic order, the pressure changes by +2.79 and −2.53 GPa, which is a bulk modulus of 133 GPa. Each 1% of volume changes a by 0.32%, b by 0.32% and c by 0.36%.", "The integral of the spin density's size, which is 0.88 μB per atom, changes by −1.30% when squeezed and by +1.31% when stretched, so d ln m/d ln V is 0.65. The net moment changes by −0.056 and +0.056 μB per formula unit."]}, "run_times": {"this_property": ["r²SCAN relaxation in a fixed cell, 6 runs (13 atoms, 500 k-points, spin-polarised): from 23 s (2 steps) to 56 s (3 steps) on 16 vCPUs, summing to 3.8 min."]}}